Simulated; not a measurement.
{"formula": "VSe2", "space_group": "P-3m1", "property": "the optical frequencies, with the atoms that move in each", "method": {"name": "lattice dynamics at Γ, starting from the crystal as relaxed in PBEsol", "program": "our DFT code", "run_in": "PBEsol", "as_run": ["Our DFT code calculated the vibrations at Γ by perturbation theory in PBEsol, for the relaxed crystal, in its magnetic order."], "in_general": "The harmonic frequencies at the zone centre of the primitive cell are calculated in the ground state's own method and magnetic order, for a metal or an insulator. They leave out the longitudinal shift, anharmonicity and the rest of the zone, so they can't show that a crystal is stable. Against 15 or more crystals' measurements, r²SCAN's and HSE06's highest frequency was typically 2 or 3% off, more if soft. Our DFT code gives the force constants, or VASP the forces on displaced atoms, from which our own scripts take them. The scripts impose the crystal's symmetry and the acoustic sum rule, and find the modes.", "caveats": ["The ground state's runs didn't search the filling of the open d or f shell, so a state of lower energy, perhaps with a gap, may have been missed."]}, "notes": ["Our DFT code calculated the vibrations at Γ by perturbation theory in PBEsol, for the relaxed crystal, in its magnetic order."], "structure": {"cell": {"a": 3.277, "c": 6.176}, "sites": [["V", "1a", 0, 0, 0], ["Se", "2d", "1/3", "2/3", 0.2543]], "relaxed_in": "PBEsol", "starting_structure": "a calculated one from the Materials Project"}, "values": {"lowest_optical_vibration_at_Γ_in_cm⁻¹": 148, "highest_vibration_at_Γ_without_the_longitudinal_shift_in_cm⁻¹": 362}, "notes_on_the_results": {"notes": ["Optical vibrations at Γ in cm⁻¹, each with the element that has the largest share of its kinetic energy: 148 (×2, 100% Se), 218 (100% Se), 226 (×2, 76% V), 362 (76% V).", "Each element's frequency in cm⁻¹, if one of its atoms moved in every primitive cell, all in step, with the other atoms held, as a root mean square over sites and directions: V 242 and Se 157. That leaves out the forces between an atom and its own copies, the nearest 3.3 Å away, so an atom that moved alone could be far faster. The root mean square of all the frequencies at Γ, with the three acoustic ones as zero, is 190 cm⁻¹."]}, "run_times": {"this_calculation": ["Our DFT code, PBEsol DFPT Γ-point phonons with their ground state (6 atoms, 900 k-points, spin-polarised): 85 s on 16 vCPUs (AMD EPYC)."]}}